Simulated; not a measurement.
{"property": "capture of carriers at a defect's level", "host": "Hf₀.₅Zr₀.₅O₂ in hafnia's polar orthorhombic form, with Hf and Zr in alternate (001) planes", "formula": "HfZrO4", "space_group": "Pc", "defect": "C on a site of O next to La on a site of Zr", "symbol": "C_O–La_Zr", "level": "(+2/+1)", "method": "Every value is calculated by DFT, and not measured, in our plane-wave PAW DFT code. Each is under its method's name: the screened hybrid HSE06; DD-r²SCAN, which is r²SCAN with a share of 1/ε∞ = 0.205 of unscreened exact exchange; the middle-range hybrid HISS; or plain r²SCAN, whose gap is too narrow. The cell has 144 sites, on r²SCAN's lattice, with one mean-value k-point and smooth cutoffs centred on 510 eV (HSE06 and HISS) and 540 eV (DD-r²SCAN and r²SCAN). Each charge's start came from a search of many sites, shapes and spins in r²SCAN and HSE06, on an earlier build. HSE06 relaxed those starts. To find two states that a downhill path joins, one charge's structure is then given the other charge and relaxed. Each method relaxed both states at those spins, and followed each along the line through the minima, with closed shells kept unpolarised. Lower electronic states were searched for at both minima's structures, and not at the other points. The points take a looser SCF tolerance than the default, which moved a test's energy by under 0.2 meV. Where the carrier leaves its orbital on the defect, the difference of the two curves is extended as a straight line. Levels have Kumagai and Oba's correction (Phys. Rev. B 89, 195205), and count from that method's own band edges. The ions beyond the cell are added, as a second vibration that a point charge displaces, to the relaxation energies, Huang–Rhys factors, light, barriers and cross-sections. Cross-sections follow Alkauskas, Yan and Van de Walle (Phys. Rev. B 90, 075202), on each method's anharmonic curves. All take HSE06's electron–phonon coupling with the bands within 26 meV of the edge, uncorrected for the cell's charge, and a point charge's Sommerfeld factor at HSE06's harmonic mean mass. That analysis is by our own code. There is no spin–orbit coupling, dispersion term, vibrational entropy or narrowing of the gap by vibrations.", "lab_check": {"result": "This kind missed most of the marks that were set before it was compared with measurements. Only its levels passed. The figures are HSE06's, mostly for Si, Ge and GaN, and no gate oxide or silicon nitride was checked.", "levels": "Passed in HSE06 and DD-r²SCAN, and missed in the other two. 55 of 57 were found, and missed by 0.13 eV on average (10% of the gap), and by up to 0.67. DD-r²SCAN's missed by 0.13, HISS's by 0.18 and r²SCAN's by 0.28. Differences within a host missed by 0.14 eV, which is 90% of their mean size, though those over 0.2 eV had the right sign in 93% of pairs. The only three in oxides (Ga₂O₃ and ZnO) were all about 0.4 eV too shallow (34 to 71% of their depth). HSE06's gaps of GaN and AlN are 8% too narrow, and the other hybrids' 5 to 16% too wide. Oxides' gaps may be further off.", "relaxation_energies": "Missed. 20 were too large by 0.17 eV on average (53% of the measured mean), as an offset and not a factor, and the other hybrids' were larger still. In GaN about 0.07 eV of that comes from how the measured ones are defined. Changes within a host were good to 28%, and those over 0.1 eV had the right sign in 96% of pairs. Ten phonon energies were 37% too low, largely as they leave out the ions beyond the cell.", "light": "Missed. All 16 energies were too low, by 0.45 eV on average (17%; DD-r²SCAN's missed by 12% and HISS's by 11%) and by up to 1.3 in ZnO, though changes over 0.2 eV within a host all had the right sign. Ten widths in GaN were within 11% on average, but their order was unreliable.", "cross_sections": "Missed badly. 30 of 44 got a value. The 16 that release under three times their relaxation energy were off by a median factor of 10, and by up to 10⁵. The other 14 were off by a median factor of about 6,000, and by up to 10¹⁰ or more, nearly all too low, as were all 7 at attractive centres.", "barriers": "Missed. The cross-sections' own had a value for only 11, which missed by 0.02 eV on average, or as much as their size. Of the 16 classical barriers on the curves, 8 were under 0.1 eV, and the rest were 0.12 to 2.3 eV. So a high barrier or a small cross-section here doesn't show that the real capture is slow."}, "known_error": "A random sample, of 69 levels of 25 defects, was repeated in HSE06 in a cell about twice as large, at one k-point. In gaps over 2 eV the levels moved by 0.3% of the gap on average, the relaxation energies by 1.5% of their mean and the barriers by 5% of theirs. In narrower gaps those were 1.3%, 7% and 27%, the last mostly in a few cases. Cross-sections typically moved under twofold, but at worst by over 10⁵ (in Ge). By the later, fuller set of those repeats, about one in nine distances between the minima, and one in seven Huang–Rhys factors, moved by 10% or more. Searching 26 crossings in all coordinates changed their barriers by about 20% of their mean, and lowered 5 by over 0.1 eV. In a small cell, VASP's HSE06 repeated 172 sums of the two relaxation energies to 0.3% of their mean in the wider gaps, and to 0.5% in the narrower. In one more it ended in another electronic state, and was 55% higher. A barrier that rests on an extended curve is rough. Searching 61 defects again, with three times the random moves, found a lower state at 7 of their 183 stable charges (4%).", "definitions": "Q is the mass-weighted distance along the straight line from the higher charge's minimum (x = 0) to the lower's (x = 1). A charge's relaxation energy is its energy at the other's structure above its own minimum. Its phonon energy is from the cell's curvature along Q about that minimum, and its Huang–Rhys factor counts the phonons in its relaxation. A barrier on the curves is the least classical energy at which the two states meet, with the carrier at its band's edge. Tunnelling or a crossing off the line can make a real activation energy far lower, and a repulsive centre's field adds to it. Marcus's is (released − λ)²/4λ, for the mean relaxation energy λ, where the two are within twofold. A capture is inverted if it releases more than the final charge's relaxation energy. Light's energies are vertical ones, between the level and that band's edge. They're given where they lie in the gap and both charges keep the carrier on the defect, and don't show that it glows. A width is at half height, for a Gaussian. It takes one vibration along the line for all those in the cell, and so is narrower than they would give wherever soft and stiff ones both take part. A cross-section is for direct capture by many phonons alone, into one final structure, and is the coefficient over √(3kT/m), with the density-of-states mass. It leaves out capture through excited or hydrogen-like states, other vibrations, Auger capture and light, so a real one can be far larger. The carrier is taken to be in its band, though many oxides trap holes by themselves. A host's atom between the sites, with an empty site beside it, has sometimes just swung aside by about 1 Å, with its bonds whole. A small v is a vacancy.", "notes_with_values_in_HSE06_unless_they_name_another_method": ["In this host HSE06 traps a hole with no defect, about 0.35 eV from its band's edge. So a defect binds one only by as much as its level is deeper than that.", "Some of these results are doubtful; see the notes after them."], "band_gap_eV": {"HSE06": 5.62, "DD-r²SCAN": 6.33, "HISS": 6.49, "r²SCAN": 4.47}, "level_above_valence_band_eV": {"HSE06": 3.0, "DD-r²SCAN": 3.42, "HISS": 3.64, "r²SCAN": 2.22}, "distance_between_the_minima_u½Å": {"HSE06": 2.53, "DD-r²SCAN": 2.51, "HISS": 2.52, "r²SCAN": 2.48}, "longest_move_of_an_atom_Å": {"HSE06": 0.15, "DD-r²SCAN": 0.15, "HISS": 0.15, "r²SCAN": 0.15}, "part_of_each_relaxation_energy_from_ions_beyond_the_cell_eV": 0.29, "states": [{"charge": 2, "net_spin_μB": 1, "structure_in_HSE06": "One C lies between the sites, with 2 O at 1.38 Å, 1 Hf at 2.27 Å and 2 Zr at 2.37 to 2.76 Å. One La lies on a 7-fold site of Zr, with 7 O at 2.20 to 2.89 Å. A 4-fold site of O is empty, 1.55 Å from the C and 2.30 Å from the La. Those two atoms are 3.20 Å apart.", "relaxation_energy_eV": {"HSE06": 1.14, "DD-r²SCAN": 1.18, "HISS": 1.23, "r²SCAN": 1.08}, "phonon_energy_meV": {"HSE06": 34, "DD-r²SCAN": 35, "HISS": 36, "r²SCAN": 34}, "Huang_Rhys_factor": {"HSE06": 29.0, "DD-r²SCAN": 29.0, "HISS": 30.0, "r²SCAN": 27.0}}, {"charge": 1, "net_spin_μB": 0, "structure_in_HSE06": "One C lies between the sites, with 2 O at 1.46 to 1.48 Å, 1 Hf at 2.19 Å and 2 Zr at 2.24 to 2.81 Å. One La lies on a 7-fold site of Zr, with 7 O at 2.22 to 2.98 Å. A 4-fold site of O is empty, 1.40 Å from the C and 2.23 Å from the La. Those two atoms are 3.02 Å apart.", "relaxation_energy_eV": {"HSE06": 1.09, "DD-r²SCAN": 1.13, "HISS": 1.19, "r²SCAN": 1.03}, "phonon_energy_meV": {"HSE06": 33, "DD-r²SCAN": 33, "HISS": 34, "r²SCAN": 32}, "Huang_Rhys_factor": {"HSE06": 28.0, "DD-r²SCAN": 29.0, "HISS": 30.0, "r²SCAN": 27.0}}], "electron_capture": {"reaction": "C_O–La_Zr(+2) + e⁻ → C_O–La_Zr(+1)", "centre": "attractive", "energy_released_eV": {"HSE06": 2.62, "DD-r²SCAN": 2.91, "HISS": 2.85, "r²SCAN": 2.24}, "Marcus's_barrier_eV": {"HSE06": 0.5, "DD-r²SCAN": 0.67, "HISS": 0.56, "r²SCAN": 0.34}, "emitted_light_eV": {"HSE06": 1.52, "DD-r²SCAN": 1.78, "HISS": 1.67, "r²SCAN": 1.22}, "its_width_at_0_K_eV": {"HSE06": 0.52, "DD-r²SCAN": 0.53, "HISS": 0.54, "r²SCAN": 0.5}, "absorbed_light_that_frees_the_carrier_eV": {"HSE06": 3.76, "DD-r²SCAN": 4.09, "HISS": 4.09, "r²SCAN": 3.32}, "doubts_on_the_cross_section": "An attractive centre often captures much faster through its hydrogen-like states.", "direct_multiphonon_cross_section_at_300_K_cm²": {"HSE06": 1e-19, "DD-r²SCAN": 2.1e-21, "HISS": 2.6e-20, "r²SCAN": 5.2e-18}, "its_range_among_the_hybrids_in_decades": 1.7, "in_HSE06": {"coupling_eV_per_u½Å": 0.012, "coupling_taken_at": "C_O–La_Zr(+1)", "Sommerfeld_factor_at_300_K": 18.0, "coefficient_at_300_K_cm³_per_s": 9e-13, "cross_section_cm²": {"150 K": 2.6e-20, "450 K": 5.8e-19}, "its_activation_energy_near_300_K_eV": 0.09}}, "hole_capture": {"reaction": "C_O–La_Zr(+1) + h⁺ → C_O–La_Zr(+2)", "centre": "repulsive", "energy_released_eV": {"HSE06": 3.0, "DD-r²SCAN": 3.42, "HISS": 3.64, "r²SCAN": 2.22}, "Marcus's_barrier_eV": {"HSE06": 0.79, "DD-r²SCAN": 1.11, "HISS": 1.22, "r²SCAN": 0.32}, "emitted_light_eV": {"HSE06": 1.86, "DD-r²SCAN": 2.24, "HISS": 2.41, "r²SCAN": 1.14}, "its_width_at_0_K_eV": {"HSE06": 0.54, "DD-r²SCAN": 0.55, "HISS": 0.56, "r²SCAN": 0.52}, "absorbed_light_that_frees_the_carrier_eV": {"HSE06": 4.1, "DD-r²SCAN": 4.55, "HISS": 4.83, "r²SCAN": 3.25}, "direct_multiphonon_cross_section_at_300_K_cm²": {"HSE06": 3.4e-24, "DD-r²SCAN": "under 1e-24", "HISS": "under 1e-24", "r²SCAN": 5.4e-20}, "in_HSE06": {"coupling_eV_per_u½Å": 0.016, "coupling_taken_at": "C_O–La_Zr(+2)", "Sommerfeld_factor_at_300_K": 0.016, "coefficient_at_300_K_cm³_per_s": 2.5e-17, "cross_section_cm²": {"150 K": "under 1e-24", "450 K": 1.1e-22}, "its_activation_energy_near_300_K_eV": 0.2}}, "agreement_between_methods": {"the_level_lies": {"in the gap's upper half": "HSE06, DD-r²SCAN and HISS", "in the gap's lower half": "r²SCAN"}, "the_lower_barrier_on_the_curves_is": {"the electron's": "HSE06, DD-r²SCAN and HISS", "the hole's": "r²SCAN"}, "the_electron's_capture_is": {"inverted": "HSE06, DD-r²SCAN, HISS and r²SCAN"}, "the_hole's_capture_is": {"inverted": "HSE06, DD-r²SCAN, HISS and r²SCAN"}, "range_of_λ_among_the_hybrids_as_percent_of_its_mean": 8}, "atoms_in_HSE06": {"orbital_that_takes_the_carrier": "By Löwdin's projections at x = 0.5 and one k-point, which can make like atoms differ, it has 45% on C1 (mostly p), 13% on Zr1 (mostly d), 12% on Hf1 (mostly d), 7% on O1 (mostly p) and 6% on O2 (mostly p), and 2% on the half of the atoms that is furthest from the defect.", "bonds_and_near_distances_that_change_most_Å_from_+2_to_+1": ["Zr1–O11 3.149 → 2.998", "Zr1–C1 2.366 → 2.243", "Zr2–O1 2.523 → 2.417", "O1–C1 1.376 → 1.478", "O10–La1 2.886 → 2.985", "Hf1–C1 2.274 → 2.193"], "columns": "atom | place at x = 0, in Å from the defect's middle | move to x = 1, in Å | moments at x = 0 and 1, in μB | Bader charges likewise", "nearest_atoms": ["C1 | -0.19 1.47 -0.20 | -0.03 -0.14 -0.02 | 0.43 0.00 | 0.53 -0.01", "La1 | 0.68 -1.46 0.77 | -0.05 0.05 -0.03 | 0.01 0.00 | 2.19 2.18", "O1 | 1.07 1.98 0.01 | 0.04 -0.06 0.04 | 0.11 0.00 | -1.29 -1.25", "O2 | -1.08 2.51 -0.12 | -0.01 -0.02 -0.10 | 0.10 0.00 | -1.31 -1.27", "O3 | 1.48 -3.31 -0.12 | -0.01 0.02 0.02 | 0.00 0.00 | -1.35 -1.35", "Hf1 | 1.01 1.02 -2.08 | -0.04 0.03 0.03 | 0.12 0.00 | 2.67 2.62", "O4 | 2.05 -0.20 2.08 | -0.01 -0.02 0.00 | 0.00 0.00 | -1.37 -1.37", "O5 | -1.32 -2.36 -0.12 | -0.01 -0.02 -0.01 | 0.00 0.00 | -1.36 -1.36", "Zr1 | -2.21 0.96 0.92 | 0.10 0.05 0.02 | 0.09 0.00 | 2.67 2.60", "O6 | -0.09 -2.43 2.80 | -0.01 -0.02 -0.02 | 0.00 0.00 | -1.36 -1.36", "O7 | -0.68 -0.02 -2.94 | -0.02 0.00 -0.03 | 0.01 0.00 | -1.41 -1.41", "Hf2 | -1.83 -1.50 -1.90 | 0.00 0.03 0.00 | 0.00 0.00 | 2.74 2.74", "O8 | -0.79 -0.01 2.10 | 0.00 -0.03 0.08 | 0.03 0.00 | -1.38 -1.37", "O9 | 2.20 -0.14 -0.68 | 0.02 -0.04 0.01 | 0.00 0.00 | -1.39 -1.38", "O10 | 2.52 -2.96 2.42 | 0.02 -0.02 0.02 | 0.00 0.00 | -1.39 -1.39", "O11 | -0.07 2.68 2.47 | -0.03 -0.04 -0.02 | 0.00 0.00 | -1.38 -1.38", "Zr2 | 3.28 1.00 0.76 | -0.04 0.00 -0.01 | 0.00 0.00 | 2.74 2.74"]}, "curves_in_HSE06": {"columns": "x | Q in u½Å | the cell's energy in eV above its own minimum, of C_O–La_Zr(+2) | of C_O–La_Zr(+1). Brackets mark a point that the curve leaves out, as one charge's electrons are changing their state there or before it, and a dash one that wasn't obtained.", "points": ["-1.70 | -4.29 | 2.586 | (5.121)", "-1.24 | -3.14 | 1.398 | (3.807)", "-0.82 | -2.07 | 0.602 | 2.592", "-0.40 | -1.01 | 0.143 | 1.567", "0.00 | 0.00 | 0.000 | 0.808", "0.25 | 0.63 | 0.055 | 0.456", "0.50 | 1.26 | 0.219 | 0.203", "0.75 | 1.90 | 0.488 | 0.051", "1.00 | 2.53 | 0.859 | 0.000", "1.41 | 3.58 | 1.686 | 0.139", "1.86 | 4.71 | 2.851 | 0.597", "2.32 | 5.87 | 4.296 | 1.395", "2.82 | 7.12 | (5.719) | 2.592"]}, "host_crystal": {"primitive_cell_Å": ["0.0000 5.0511 0.0000", "-0.0077 0.0000 5.0781", "5.2654 0.0000 -0.0080"], "supercell_matrix": [[-2, 1, -1], [1, -2, -1], [-1, -2, 1]], "nearest_image_Å": 12.5, "means_over_directions_in_r²SCAN": {"optical_permittivity": 4.88, "static_permittivity": 23.6, "mean_longitudinal_optical_phonon_meV": 83}, "masses_of_one_band_and_valley_in_HSE06": {"electron": {"density_of_states": 1.8, "harmonic_mean": 1.8}, "hole": {"density_of_states": 2.5, "harmonic_mean": 1.7}}}, "notes_on_the_results": {"notes_with_values_in_HSE06_unless_they_name_another_method": ["In C_O–La_Zr(+2), C has left its site.", "C_O–La_Zr(+2) is never the lowest charge (a negative U), by at least 0.10 eV: +3 and +1 are equal at 2.93 eV from the valence band's edge.", "This C_O–La_Zr(+1) lies 0.17 eV above the lowest that was found at that charge, and so is metastable. The level between the two charges' lowest states is at 2.83 eV from the valence band's edge.", "In C_O–La_Zr(+1), C has left its site."]}, "run_times": ["HSE06 relaxation and search for lower electronic states in our DFT code, 4 runs (144 atoms): 30 to 50 s each on one H100.", "HSE06 in our DFT code: both charges' relaxations, the points of both curves, and the searches for lower electronic states (144 atoms): 220 s on one H100.", "HSE06 relaxation of the perfect supercell, and band edges in the primitive cell, in our DFT code (144 atoms): 24 s on one H200.", "HSE06 electron–phonon couplings with the band edges in our DFT code (144 atoms): 154 s on one H100.", "DD-r²SCAN in our DFT code: both charges' relaxations, the points of both curves, and the searches for lower electronic states (144 atoms): 267 s on one H100.", "DD-r²SCAN relaxation of the perfect supercell, and band edges in the primitive cell, in our DFT code (144 atoms): 24 s on one H200.", "HISS in our DFT code: both charges' relaxations, the points of both curves, and the searches for lower electronic states (144 atoms): 277 s on one H100.", "HISS relaxation of the perfect supercell, and band edges in the primitive cell, in our DFT code (144 atoms): 34 s on one H200.", "r²SCAN in our DFT code: both charges' relaxations, the points of both curves, and the searches for lower electronic states (144 atoms): 1,243 s on 32 vCPUs (AMD EPYC 9755).", "r²SCAN relaxation of the perfect supercell, and band edges in the primitive cell, in our DFT code (144 atoms): 17 s on 32 vCPUs (AMD EPYC)."]}